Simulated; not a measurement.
{"formula": "BaIn4Ga2", "space_group": "Cmmm", "property": "electric field gradients and quadrupole couplings", "method": {"name": "r²SCAN", "program": "dft", "known_error": "In our tests on 74 crystals, 83 quadrupole couplings of various elements lay typically 10% from the measured ones, and within 25% four times in five, though small ones can be far off."}, "notes": ["The gradients are for atoms at rest. Vzz is the tensor's principal value of largest size. A coupling is the size of eQVzz/h, for the isotope's tabulated quadrupole moment Q (Stone, IAEA, INDC(NDS)-0833, 2021). A site's number counts its element's sites in the structure's order.", "Spin–orbit coupling is left out, which can move the gradients at and beside In. In our tests it moved some heavy elements' by next to nothing, and Bi's in Bi₂Se₃ by over half.", "At Ba, In1 and In2, a coarser mesh of k-points may change the gradient by up to a quarter, or by 0.04 × 10²¹ V/m² where it is small."], "caution": "Some of these results are doubtful; see the notes after them.", "values": {"sites": {"Ba": {"Vzz_1e21_V_per_m2": 1.47, "asymmetry": 0.6, "isotope": "137Ba", "quadrupole_coupling_size_MHz": 8.38, "highest_NQR_line_MHz": 4.44}, "In1": {"Vzz_1e21_V_per_m2": -5.59, "asymmetry": 0.5, "isotope": "115In", "quadrupole_coupling_size_MHz": 104, "highest_NQR_line_MHz": 17.0}, "In2": {"Vzz_1e21_V_per_m2": 8.12, "asymmetry": 0.14, "isotope": "115In", "quadrupole_coupling_size_MHz": 152, "highest_NQR_line_MHz": 25.2}, "Ga": {"Vzz_1e21_V_per_m2": -1.01, "asymmetry": 0.8, "Vzz_axis": "along a", "isotope": "69Ga", "quadrupole_coupling_size_MHz": 4.2, "highest_NQR_line_MHz": 2.31}}}, "structure": {"cell": {"a": 4.861, "b": 15.341, "c": 4.978}, "sites": [["Ba", "2a", 0, 0, 0], ["In", "4i", 0, 0.3135, 0], ["In", "4j", 0, 0.1812, 0.5], ["Ga", "4j", 0, 0.415, 0.5]], "relaxed_in": "r²SCAN", "starting_structure": "a calculated one from the Alexandria database"}, "ground_state": {"method": "r²SCAN", "program": "dft", "energy_above_hull_meV_per_atom": 71, "magnetic_order": "none"}, "notes_on_the_results": {"notes": ["At Ga, a coarser mesh of k-points changes the gradient by 6%.", "By Löwdin's projections, Ga's p orbital along the axis of Vzz holds 0.72 electrons, and the two across it 0.69 each on average. These counts move charge from anions to cations, so they compare only between sites with like neighbours, and to about 0.03 electron. In our tests an imbalance of under 0.2 electron followed the gradient poorly.", "Where the asymmetry is near 1, Vzz's sign and axis say little."]}, "run_times": {"this_property": ["r²SCAN single point with electric field gradients, 2 runs (7 atoms): 10 s (972 k-points) and 15 s (2,112 k-points) on 16 vCPUs (AMD EPYC).", "r²SCAN single point (7 atoms, 480 k-points): 15 s on 4 vCPUs (AMD EPYC).", "Together these used 7.7 vCPU-minutes."]}}